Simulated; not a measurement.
{"formula": "Sr2Pd3AgAs4", "space_group": "P-4m2", "property": "optical response and colour of a metal", "method": {"name": "r²SCAN", "program": "dft", "known_error": "In our tests on 21 metals, its reflectance near 633 nm missed the measured one by 4 percentage points in the median, but by 19 to 28 in copper, TiN and AuAl₂, and in an earlier test by 38 in VN."}, "notes": ["The spectrum is that of independent particles, without local fields or spin–orbit coupling. The free electrons' damping isn't calculated, but taken as 0.1 eV. The transitions between bands are smeared by 0.1 eV, and their lifetimes, which would smooth peaks and dips, are left out.", "A reflectance is a flat surface's at normal incidence, and the colour is that of its mirror reflection in daylight. They and ε are means over polarisations. The film is free-standing and has that mean ε, and the sunlight is AM1.5G. The sphere is far smaller than the wavelength, and a value for a range is a mean over photon energy. The dip is the lowest clear local minimum from 390 to 750 nm, and its place is only rough.", "The lowest plasmon is taken as the first energy at which ε₁ rises through zero with an ε₂ under 2, or under 5 if that zero is sharp. The strongest peak of energy loss can lie far higher. Over 8 eV ε₁ often grazes zero, so the plasmon can be many eV wide, and another zero could have counted. Its energy hasn't been tested against measurement."], "values": {"unscreened_plasma_energy_of_free_electrons_eV": 4.02, "least_unscreened_plasma_energy_over_polarisations_eV": 3.11, "polarisation_of_plasmon_and_onset": "across c", "lowest_plasmon_eV": 13.56, "interband_onset_eV": null, "reflectance_percent": {"450 nm": 21, "550 nm": 52, "633 nm": 62, "650 nm": 64}, "permittivity_at_633_nm": {"ε1": -6.6, "ε2": 7.5}, "dip_in_reflectance": {"wavelength_nm": 440, "reflectance_percent": 21}, "interband_ε2": {"0.5 eV": 53, "0.75 eV": 45, "1 eV": 43, "1.25 eV": 27, "1.5 eV": 16, "2 eV": 7.1, "3 eV": 4.9, "5 eV": 6.7}, "plasmonic_quality_−ε1/ε2_at_633_nm": 0.88, "colour_CIELAB": {"L*": 77, "a*": 0, "b*": 35, "C*": 35}, "sunlight_absorbed_by_an_opaque_piece_percent": 40, "daylight_through_a_10_nm_film_percent": 55, "width_of_hyperbolic_range_eV": 0.0, "absorption_of_a_small_sphere_in_water_um2_per_um3": {"400 to 700 nm": 32, "700 to 1350 nm": 5.3}, "mean_interband_ε2_from_800_to_2500_nm": 37}, "structure": {"cell": {"a": 4.459, "c": 10.284}, "sites": [["Sr", "2g", 0, 0.5, 0.2529], ["Pd", "1a", 0, 0, 0], ["Pd", "2g", 0, 0.5, 0.6161], ["Ag", "1b", 0.5, 0.5, 0], ["As", "1c", 0.5, 0.5, 0.5], ["As", "1d", 0, 0, 0.5], ["As", "2g", 0, 0.5, 0.859]], "relaxed_in": "r²SCAN", "starting_structure": "a calculated one from the Alexandria database"}, "ground_state": {"method": "r²SCAN", "program": "dft", "energy_above_hull_meV_per_atom": 21, "magnetic_order": "none"}, "notes_on_the_results": {"notes": ["The free electrons' plasma energy is 4.02 eV (4.4 across c and 3.1 along c). The plasmon is given for light polarised across c, where the crystal conducts best. That polarisation's ε₁ first rises through zero at 2.57 eV, but with an ε₂ of 4.3 that is too damped to count as a plasmon. With such a loss a zero counts only if its width is under a fifth of its energy, and this one's width is 0.75 eV. The lowest zero that is sharp, or has little loss, is the plasmon at 13.56 eV. By axis, the lowest plasmons are: none under 8 eV (a zero at 2.57 eV is too damped) across c and 2.59 eV (a zero at 0.46 eV is too damped) along c.", "Up to 8 eV, the mean ε₂ of the transitions between bands has a local peak of 8.2 at 3.8 eV. For light polarised across c, the ε₂ of the transitions between bands is already over 1 at 0.3 eV, the lowest energy that is looked at, so no onset is given. A clear window, in which it stays under 1 just above the plasmon, is looked for only where the plasmon lies under 5 eV.", "At 633 nm, depending on the polarisation, it reflects 61% across c and 64% along c, a contrast of 3 points.", "Between 0.5 and 5 eV, a small sphere of it in water absorbs with its most prominent peak at 2.41 eV, where its cross-section for each volume is 53 μm² per μm³ and ε is −2.1 + 4.0i. The sphere's plasmon needs ε₁ near −3.5 and a small ε₂.", "From 6.33 eV to 7.08 eV, ε₁ is negative for one polarisation and positive for another, and that is the widest of several such stretches. But to count as hyperbolic it has to be larger in size than ε₂ in both, and no such range is 0.05 eV wide. Within that stretch it comes nearest at 6.84 eV, where ε is −0.93 + 5.4i across c and 0.60 + 5.2i along c."]}, "run_times": {"this_property": ["r²SCAN single point with independent-particle optics (10 atoms, 294 k-points, 147-point k-mesh for the optics, 162 bands, k·p interpolation between the k-points): 1.8 min on 4 vCPUs (AMD EPYC)."]}}